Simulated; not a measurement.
{"formula": "Rb4Ge(P2S6)2", "space_group": "C2/c", "property": "an insulator's quasiparticle gap, as photoemission measures it", "method": {"name": "G₀W₀, starting from the crystal as relaxed in r²SCAN+rVV10", "program": "dft", "settings": {"start": "r²SCAN"}, "as_run": ["G₀W₀ from r²SCAN, by the DFT code, on the structure that r²SCAN+rVV10 relaxed in the DFT code, with the screening's full dependence on frequency and without spin–orbit coupling or phonons."], "by_quantity": ["band gap, least direct gap: G₀W₀ from r²SCAN"], "in_general": "One step of many-body perturbation theory corrects a starting functional's band edges for screened exchange and correlation. Excitons, phonons and spin–orbit coupling, which usually lower absorption edges, are left out. Started from r²SCAN it averaged 0.1 eV above 24 simple solids' measured gaps, and started from HSE06 0.3, scattering by 0.2. From r²SCAN, shallow filled d levels left gaps too narrow, by 1.4 eV in CuCl and 0.5 in ZnO, probably partly because our basis is incomplete. The DFT code calculates the quasiparticle levels. Our own scripts extrapolate them in plane waves and k-points, interpolate the corrections onto the crystal's denser bands, and for heavy atoms may estimate spin–orbit coupling from its effect in r²SCAN."}, "notes": ["G₀W₀ from r²SCAN, by the DFT code, on the structure that r²SCAN+rVV10 relaxed in the DFT code, with the screening's full dependence on frequency and without spin–orbit coupling or phonons."], "caution": "Some of these results are doubtful; see the notes after them.", "structure": {"cell": {"a": 12.175, "b": 7.989, "c": 23.532, "beta": 100.16}, "sites": [["Rb", "8f", 0.0913, 0.0756, 0.1874], ["Rb", "8f", 0.1873, 0.4783, 0.5479], ["Ge", "4e", 0, 0.5268, 0.25], ["P", "8f", 0.0913, 0.2959, 0.8726], ["P", "8f", 0.1483, 0.4357, 0.3843], ["S", "8f", 0.0442, 0.2997, 0.4204], ["S", "8f", 0.0693, 0.3414, 0.6809], ["S", "8f", 0.0705, 0.2141, 0.9484], ["S", "8f", 0.1425, 0.3686, 0.2936], ["S", "8f", 0.1843, 0.1656, 0.8267], ["S", "8f", 0.1938, 0.0624, 0.5779]], "relaxed_in": "r²SCAN+rVV10", "starting_structure": "a measured one from the Crystallography Open Database"}, "values": {"band_gap_by_G₀W₀_from_r²SCAN_in_eV": 4.01, "least_direct_gap_by_G₀W₀_from_r²SCAN_in_eV": 4.03, "excess_of_the_least_direct_gap_over_the_band_gap_by_G₀W₀_from_r²SCAN_in_eV": 0.03}, "notes_on_the_results": {"notes": ["Band gap by G₀W₀: 4.01 eV, indirect, from the zone-boundary point k = (0.5, 0.5, −0.5) to Γ. The least direct gap is 4.03 eV, at Γ. Other k-points, in another valley or along a flat band, lie so near an edge in energy that whether the gap is direct is too close to tell. Taken at face value, the valence band is about as high at a point near k = (0.5, 0, −0.5) as at the zone-boundary point k = (0.5, 0.5, −0.5). In r²SCAN+rVV10 the valence-band top is at a point near k = (0.48, 0, −0.48), where G₀W₀'s band is too near its own top to tell which is higher. Here k is in the reciprocal axes of the conventional cell.", "In r²SCAN without rVV10, G₀W₀'s two edge states lie 2.50 eV apart. With bare exact exchange in place of r²SCAN's exchange and correlation they would lie 9.5 eV apart, so screening takes back 5.5 eV. The quasiparticles' weights Z are 0.77 at the top and 0.79 at the bottom.", "Convergence: 9 k-points, with the screening and the empty bands cut off at 100 eV, give an unconverged 4.03 eV. Extrapolating the mesh, from 3 and 9 points, changes that by 0.00 eV. Extrapolating the basis, by runs with harder PAW files and cutoffs of up to 260 eV on a coarser mesh, and by a remainder that is fitted to higher cutoffs in small cells, changes it by −0.02 eV. An edge lies between the mesh's points, where the correction is interpolated. The numerical error is about ±0.06 eV, mostly from the basis.", "Spin–orbit coupling changes r²SCAN's gap by under 0.02 eV."], "on_the_method": {"caveats": ["An edge lies between the mesh's points, where the correction is interpolated. The numerical error is about ±0.06 eV, mostly from the basis."], "uncertainty_of_the_calculation": {"band gap": "0.06 eV"}}}, "run_times": {"this_calculation": ["G₀W₀@r²SCAN quasiparticle energies with their ground state, 3 runs (42 atoms): from 52 s (2 k-points, 2,700 bands, 100 eV screening cutoff) to 2.2 min (3 k-points, 2,700 bands, 100 eV screening cutoff) on 16 vCPUs (AMD EPYC), summing to 4.7 min.", "G₀W₀@r²SCAN quasiparticle energies with their ground state, 3 runs (42 atoms): from 83 s (9 k-points, 2,700 bands, 100 eV screening cutoff) to 19 min (2 k-points, 10,866 bands, 260 eV screening cutoff) on 60 vCPUs (AMD EPYC), summing to 25 min.", "r²SCAN+rVV10 single point with band energies (42 atoms, 12 k-points, bands at 3 k-points): 11 s on 16 vCPUs (AMD EPYC).", "r²SCAN single point, 2 runs (42 atoms): 6 s (12 k-points) and 11 s (36 k-points) on 16 vCPUs (AMD EPYC).", "r²SCAN single point with band energies, 3 runs (42 atoms, 12 k-points): from 10 s (bands at 3 k-points) to 19 s (bands at 37 k-points) on 16 vCPUs (AMD EPYC), summing to 45 s.", "r²SCAN+SOC single point with band energies (42 atoms, 12 k-points, with a search for the band edges over many further k-points): 45 s on 16 vCPUs (AMD EPYC).", "Together these used 27 vCPU-hours."]}}